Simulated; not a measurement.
{"material": "amorphous SiO₂/largely crystalline HfO₂ with an oxide layer of 75% Ta and 25% B", "family": "dipole layers between amorphous silica and largely crystalline hafnia", "design": {"dopant": "Ta", "codopant": "B", "share": 25}, "added_cations_1e14_per_cm2": {"B": 1.81, "Ta": 5.44}, "method": "Learned potentials made this structure. NEP89 quenched the two films, and PET-MAD relaxed them, and then, with every mass set to 25 u, melted the middle of the stack at 5000 K, held it at 3200 K for 4.5 ps, cooled it to 1400 K in 9 ps and then to 100 K, and relaxed it. r²SCAN in our DFT code at 500 eV (PAW, Γ point, dipole correction) then relaxed it for up to 12 steps, towards 0.12 eV/Å. Atoms tagged 0 stayed where the potentials put them, and those tagged 2 moved as one body. The undoped stacks' and crystalline oxides' values were calculated beforehand in our DFT code, with the same PAW files. A threshold shift is the vacuum step of a blank, which is the same stack with a layer of HfO₂, less this stack's.", "check_against_measurements": {"summary": "This method missed its check against measured shifts twice. At first, against the stack with no layer, only three of La, Al, Y, Mg and Sc had the right sign, where four were asked. The blank was brought in after that, and Ti, Ta, Sr and three lanthanides were tried, the last with Y standing in for them in the melt. Differences between layers were then 0.32 V off (root mean square), where 0.25 was allowed and predicting no change gives 0.44. Against the blank, ten of the 11 shifts were too negative, and two of the three measured as positive weren't reproduced. The most negative shift was about twice the largest reported for it, and for the four new elements with negative measured shifts, differences were no better than predicting none. So the check supports a large change's direction, and not its size. Most measured doses are unknown, and two values are inferred from abstracts. The other elements, and the gap, thickness and energy, are unchecked.", "properties": {"threshold shift": {"bar": "missed, with differences between layers 0.32 V off, where 0.25 was allowed and predicting no change gives 0.44, and two of three measured positive shifts not reproduced", "least_change_taken_as_resolved": "0.75 V"}}}, "limits": "There is no silicon channel, gate metal or fixed charge, and the layer was put at the interface by hand. The potentials have no explicit long-range electrostatics. PET-MAD's energies favour large dipoles more than r²SCAN's do, so it probably exaggerates differences between layers. The slab's free faces can set its gap. The melt's height is fixed by an assumed volume for each oxide, which the added thickness mostly repeats.", "zero_of_the_shifts": "The blank only adds HfO₂ to HfO₂, which should shift nothing, yet its vacuum step lies 0.26 ± 0.05 V from that of the stack with no layer, for an unknown cause. So the zero of these shifts is unsure by about that much, and those from the blank were mostly more negative than the measured ones. This layer's mean shift is negative from the blank and positive from the stack with no layer, so the calculation doesn't show which way it moves a threshold.", "cells": 127, "threshold_shift_V": {"mean": -0.189, "standard_error": 0.071}, "added_thickness_angstrom": {"mean": 3.079, "standard_error": 0.024}, "slab_gap_r2SCAN_plus_HSE06_opening_eV": {"mean": 4.782, "standard_error": 0.054}, "energy_per_cation_from_crystalline_oxide_eV": {"mean": 0.179, "standard_error": 0.033}, "single_cells_shifts_V": [0.29, -0.09, -0.48, -0.45, -0.48, -0.71, -0.64, -0.46, 0.25, 0.15, -1.31, -1.38, -0.9, -0.75, 0.19, 0.54, -0.31, -1.76, -0.2, -0.16, -1.67, -0.72, -0.53, -0.37, -0.32, -0.17, -1.13, -1.36, -0.04, 1.38, 0.39, -0.15, 0.36, 0.69, 1.22, -0.62, -0.71, -0.62, 1.34, -1.69, -0.68, 0.59, 0.14, -0.06, -0.98, 3.29, 1.17, -0.32, 1.35, 0.26, 0.35, -1.11, 0.74, -1.79, -0.66, 0.24, -1.92, -0.89, -1.04, 0.17, -0.4, 0.05, -0.95, 0.07, -0.53, 0.34, 2.1, -0.2, -0.14, -0.71, 0.47, 0.22, -1.39, -0.29, -0.68, -0.18, -0.56, -0.43, 0.5, -0.58, 0.33, -0.32, -0.58, -0.29, 0.27, 0.41, 0.5, 0.94, -1.16, -0.69, 0.16, -0.09, 0.29, 0.47, -0.4, -0.07, -0.88, -0.49, -0.64, -0.99, -0.52, 1.62, -0.63, 0.46, -0.55, -1.32, 0.01, 0.79, -1.04, -0.55, -0.46, -0.66, -0.61, 0.64, 0.21, 0.14, 0.01, -0.38, 0.1, 1.33, -0.27, 0.07, -0.52, -1.3, 0.24, 0.55, -0.22], "report": "Means over 127 cells, each ± its standard error. Of its oxygens, 26% also bind Si and 43% Hf. Its depths have a standard deviation of 2.1 Å.\nTa: effective coordination number 4.9, with Ta–O bonds of 1.93 Å. Of its oxygens, 23% also bind Si and 56% Hf. Its depths have a standard deviation of 1.8 Å.\nAgainst the stack with no layer, Si–O–Si bridges change by −0.5 ± 0.2 a cell, and oxygens on just one Si by +1.0 ± 0.4. Against the blank, whose HfO₂ itself opens about two bridges, they change by +1.5 ± 0.2 and −3.1 ± 0.3.\nThickness added to the stack with no layer: +3.08 ± 0.02 Å. The melt was held 2.91 Å taller, by an assumed 40.1 Å³ for each added cation with its oxygen, so this thickness mostly repeats an input.\nGap of the whole slab: 4.78 ± 0.05 eV, against 5.09 in the blank. It is r²SCAN's mean of 3.67 eV, plus the 1.11 eV that HSE06 adds in 4 of the cells.\nIn r²SCAN the highest filled state lies 95% on O, with 40% in the two unmelted outer layers. In r²SCAN the lowest empty state lies 51% on Ta, 36% on O, 11% on Hf, with 8% in the two unmelted outer layers. A state's shares are as our DFT code divides it among the atoms, and another division would give other shares.\nEnergy to take in a cation from B₂O₃ (space group 152, relaxed in r²SCAN in VASP) and Ta₂O₅ (space group 15, relaxed in r²SCAN in VASP): +0.18 ± 0.03 eV. It includes what the fast quench leaves in the glass.\nr²SCAN's root mean square force on the melted atoms was 0.19 eV/Å before it relaxed them. The largest force left in a cell has a median of 0.09 eV/Å, and is at most 1.42.", "run_times": ["melt and quench of 2 cells with the learned potential PET-MAD, 64 runs (170 atoms): 2,229 to 7,857 s each on 4 vCPUs (AMD EPYC, Intel Xeon).", "r²SCAN relaxation in our DFT code, 128 runs (170 atoms): 117 to 1,176 s each on 16 vCPUs (AMD EPYC, Intel Xeon).", "HSE06 single point in our DFT code, 4 runs (170 atoms): 427 to 1,407 s each on 16 vCPUs (AMD EPYC, Intel Xeon)."]}